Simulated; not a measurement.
{"material": "amorphous Si at 2.285 g/cm³", "nominal_atomic_percent": {"Si": 100.0}, "how_its_cells_were_made": "Learned potentials (NEPs) cooled 6 melts of about 100 atoms (starting temperature 1800 to 2000 K) at 1.6 to 100 K/ps, at the stated density. Of several coolings of each, the amorphous one of lowest energy was annealed by the learned potential PET-MAD. The amorphous ones were 6 from NEP89. VASP, in r²SCAN+rVV10 without spin, then relaxed each glass's atoms at 0 K. Springs hindered gas molecules from forming while it was hot. The density is an input. So fast a quench leaves far more dangling bonds than a real film has, and the composition may really crystallise or unmix.", "cell": "Number 1 of 6. One cell's values scatter about the glass's.", "atoms_in_the_cell": {"Si": 100}, "structure": {"method": "A learned potential's quench, last relaxed in r²SCAN+rVV10 by our DFT code.", "cubic_cell_side_angstrom": 12.685, "positions_angstrom": {"Si": [[7.92, 4.14, 0.81], [3.09, 4.63, 5.35], [3.9, 0.48, 12.0], [3.79, 11.74, 7.65], [1.16, 4.91, 6.63], [5.6, 1.91, 6.29], [1.09, 8.57, 6.38], [4.76, 6.45, 0.26], [0.53, 6.86, 1.02], [1.43, 0.61, 2.47], [11.88, 9.44, 3.11], [10.56, 10.08, 7.75], [10.75, 6.86, 10.5], [7.2, 8.03, 10.27], [6.97, 0.3, 1.17], [10.02, 5.11, 1.4], [3.78, 7.92, 9.77], [12.13, 1.5, 6.44], [10.07, 2.48, 9.5], [1.82, 7.82, 10.91], [1.64, 10.0, 11.9], [4.33, 9.51, 8.19], [2.07, 12.1, 10.89], [10.51, 9.23, 10.15], [8.04, 2.22, 3.89], [5.95, 4.33, 8.84], [5.93, 12.03, 11.99], [7.41, 5.63, 10.14], [4.31, 6.29, 6.4], [11.79, 8.73, 0.91], [4.68, 3.01, 2.04], [0.07, 6.74, 7.48], [2.21, 3.87, 12.26], [0.18, 10.6, 7.15], [4.33, 9.66, 4.54], [11.04, 6.69, 0.11], [9.1, 11.87, 6.92], [6.68, 9.4, 4.64], [7.82, 11.77, 10.66], [5.13, 0.77, 2.52], [10.44, 6.13, 7.25], [12.46, 3.55, 5.4], [6.45, 6.17, 3.46], [11.95, 10.19, 11.79], [9.32, 0.88, 11.2], [9.72, 8.24, 6.45], [5.57, 0.5, 8.25], [0.86, 1.39, 8.3], [7.77, 8.13, 2.98], [7.4, 8.14, 6.47], [2.26, 4.45, 8.61], [5.28, 8.18, 11.51], [6.25, 0.47, 4.59], [5.43, 9.96, 0.25], [10.46, 6.07, 3.52], [0.33, 0.85, 11.71], [9.94, 8.3, 4.05], [6.74, 3.91, 2.78], [8.82, 3.03, 5.93], [9.92, 1.45, 7.28], [2.99, 2.35, 8.27], [0.95, 8.21, 4.06], [0.79, 2.29, 0.8], [3.32, 12.35, 1.51], [12.34, 2.34, 10.03], [8.4, 11.44, 2.31], [0.68, 4.02, 3.28], [0.09, 6.24, 3.23], [6.63, 9.27, 8.33], [3.05, 8.58, 2.92], [3.18, 10.05, 1.1], [2.26, 0.62, 4.74], [1.61, 11.91, 8.56], [6.2, 4.78, 12.07], [10.49, 12.38, 1.93], [9.87, 1.85, 2.36], [4.25, 6.54, 2.54], [6.81, 3.91, 6.71], [7.31, 11.56, 8.39], [0.21, 12.26, 5.43], [12.33, 11.77, 3.19], [3.45, 8.46, 6.35], [7.67, 9.53, 1.09], [4.39, 2.87, 12.06], [3.36, 2.38, 5.96], [4.12, 5.83, 8.68], [8.49, 1.93, 0.45], [10.4, 4.68, 5.41], [4.07, 11.88, 5.23], [3.05, 4.46, 3.03], [9.59, 5.09, 9.37], [11.61, 3.35, 1.78], [7.88, 11.45, 4.7], [6.51, 6.07, 5.79], [11.1, 12.35, 12.31], [0.22, 6.55, 9.83], [0.83, 4.33, 10.4], [2.44, 6.21, 12.56], [8.54, 9.61, 11.44], [4.94, 2.32, 9.65]]}}, "density": {"method": "It's an input.", "g_per_cm3": 2.29}, "pressure": {"method": "The static pressure at that density, in r²SCAN+rVV10 by our DFT code.", "known_error": "It was within 1.5 GPa of VASP's in 19 films. It depends on the quench, and isn't a prediction of a deposited film's stress.", "gpa": -0.3}, "thermal_conductivity": {"method": "Calculated by the harmonic theory of Allen and Feldman, in r²SCAN+rVV10 without spin, by our plane-wave PAW DFT code. That relaxed the cell's atoms again at its volume, to 0.003 eV/Å, and found its force constants by perturbation theory, at 500 eV and the k-point (¼, ¼, ¼). They were interpolated to 4×4×4 wavevectors. The long-ranged forces of the Born charges are left out in this cell, where the filled and empty levels at that k-point, which may be a defect's, lie within 0.5 eV, and the levels there are smeared by 0.05 eV. A mode's diffusivity sums its couplings to the others by the heat flux, and we gave that sum's delta function a Gaussian's standard deviation of 1.1 meV, which is four spacings of the lower half of the modes. The modes have Bose–Einstein statistics, and the structure is frozen at every temperature. Anharmonicity, the long free paths of sound waves, any electrons' heat and a film's interfaces are left out.", "known_error": "It failed its check, and can read far too low. For 17 films of silicon nitride, silicon and carbon at room temperature, it gave a median 0.7 of the measured value, and 0.4 to 1.0 for eight in ten. It told them apart no better than one constant does. Hydrogenated silicon came out at a third of the measured value, and a bulk diamond-like carbon at under a tenth. Three carbon films read 0.8 to 1.5 at room temperature, and 0.4 to 0.9 at 100 K.", "cautions": ["Some of these results are doubtful; see the notes after them."], "at_300_k_w_per_m_k": 0.8, "along_x_y_and_z_at_300_k_w_per_m_k": [0.787, 0.854, 0.757], "by_temperature_w_per_m_k": {"100 K": 0.49, "150 K": 0.64, "200 K": 0.722, "250 K": 0.77, "300 K": 0.8, "400 K": 0.832, "500 K": 0.848, "600 K": 0.857}, "notes_on_the_results": {"cautions": ["In this cell, halving or doubling the Gaussian changes the value at 300 K by 17%.", "In this cell, halving or doubling the Gaussian changes the value at 100 K by 25%."]}}, "run_times": ["r²SCAN+rVV10 relaxation, perturbation theory and Allen–Feldman sums in our DFT code (100 atoms): 1,394 s on 16 vCPUs (AMD EPYC)."]}